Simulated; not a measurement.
{"formula": "Pd4SnSb", "space_group": "C2/m", "property": "optical response and colour of a metal", "method": {"name": "r²SCAN", "program": "dft", "known_error": "In our tests on 21 metals, its reflectance near 633 nm missed the measured one by 4 percentage points in the median, but by 19 to 28 in copper, TiN and AuAl₂, and in an earlier test by 38 in VN."}, "notes": ["The spectrum is that of independent particles, without local fields or spin–orbit coupling. The free electrons' damping isn't calculated, but taken as 0.1 eV. The transitions between bands are smeared by 0.1 eV, and their lifetimes, which would smooth peaks and dips, are left out.", "A reflectance is a flat surface's at normal incidence, and the colour is that of its mirror reflection in daylight. They and ε are means over polarisations. The film is free-standing and has that mean ε, and the sunlight is AM1.5G. The sphere is far smaller than the wavelength, and a value for a range is a mean over photon energy.", "The lowest plasmon is taken as the first energy at which ε₁ rises through zero with an ε₂ under 2, or under 5 if that zero is sharp. The strongest peak of energy loss can lie far higher. Over 8 eV ε₁ often grazes zero, so the plasmon can be many eV wide, and another zero could have counted. Its energy hasn't been tested against measurement."], "structure": {"cell": {"a": 8.096, "b": 4.645, "c": 5.657, "beta": 90.69}, "sites": [["Pd", "4i", 0.1728, 0, 0.5929], ["Pd", "4i", 0.3296, 0, 0.0942], ["Sn", "2a", 0, 0, 0], ["Sb", "2d", 0, 0.5, 0.5]], "relaxed_in": "r²SCAN", "starting_structure": "a calculated one from the Alexandria database"}, "values": {"unscreened_plasma_energy_of_free_electrons_eV": 5.75, "least_unscreened_plasma_energy_over_polarisations_eV": 4.88, "polarisation_of_plasmon_and_onset": "in the direction in which the crystal conducts best", "lowest_plasmon_eV": 16.4, "interband_onset_eV": null, "reflectance_percent": {"450 nm": 49, "550 nm": 53, "633 nm": 58, "650 nm": 58}, "permittivity_at_633_nm": {"ε1": -4.7, "ε2": 16}, "interband_ε2": {"0.5 eV": 83, "0.75 eV": 38, "1 eV": 24, "1.25 eV": 18, "1.5 eV": 16, "2 eV": 15, "3 eV": 11, "5 eV": 7.3}, "plasmonic_quality_−ε1/ε2_at_633_nm": 0.3, "colour_CIELAB": {"L*": 78, "a*": 3, "b*": 5, "C*": 5}, "sunlight_absorbed_by_an_opaque_piece_percent": 36, "daylight_through_a_10_nm_film_percent": 31, "width_of_hyperbolic_range_eV": 0.0, "absorption_of_a_small_sphere_in_water_um2_per_um3": {"400 to 700 nm": 21, "700 to 1350 nm": 5.7}, "mean_interband_ε2_from_800_to_2500_nm": 31}, "ground_state": {"method": "r²SCAN", "program": "dft", "energy_above_hull_meV_per_atom": 63, "magnetic_order": "none"}, "notes_on_the_results": {"notes": ["The free electrons' plasma energy is 5.75 eV (6.3 along b, 5.9 along a and 4.9 along c). The plasmon is given for light polarised in the direction in which the crystal conducts best. That polarisation's ε₁ first rises through zero at 3.35 eV, but with an ε₂ of 8.0 that is too damped to count as a plasmon. The lowest zero that is sharp, or has little loss, is the plasmon at 16.40 eV.", "For light polarised in the direction in which the crystal conducts best, the ε₂ of the transitions between bands is already over 1 at 0.3 eV, the lowest energy that is looked at, so no onset is given. A clear window, in which it stays under 1 just above the plasmon, is looked for only where the plasmon lies under 5 eV.", "At 633 nm, depending on the polarisation, the reflectance runs from 56 to 59%, a contrast of 3 points.", "The absorption of a small sphere of it in water has no strong, clear peak between 0.5 and 5 eV, but rises to 61 μm² per μm³ by 5 eV. The sphere's plasmon needs ε₁ near −3.5 and a small ε₂.", "From 4.36 eV to 5.67 eV, ε₁ is negative for one polarisation and positive for another, and that is the widest of several such stretches. But to count as hyperbolic it has to be larger in size than ε₂ in both, and no such range is 0.05 eV wide. Within that stretch it comes nearest at 4.80 eV, where ε is −1.9 + 7.7i along a and 0.69 + 6.9i along b.", "The remaining notes are on the crystal's structure and ground state.", "Another structure of this formula, one from Alexandria in space group Pnma, lies 50 meV per atom below the crystal."]}, "run_times": {"this_property": ["r²SCAN single point with independent-particle optics (6 atoms, 576 k-points, 288-point k-mesh for the optics, 104 bands, k·p interpolation between the k-points): 92 s on 4 vCPUs (AMD EPYC)."]}}